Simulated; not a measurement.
{"formula": "La5Si2Bi2", "space_group": "Cmce", "property": "relaxed structure and formation energy", "method": {"name": "r²SCAN+rVV10", "program": "dft"}, "notes": ["A learned potential took the relaxation's first steps, and DFT finished it. No distortion of lower symmetry was looked for, except any that an order of spins or orbitals brings, so the crystal may be unstable against one.", "The values with spin–orbit coupling rest on a further run, with no atom moved and the spins started along c. All the others leave it out.", "The hull is built from a list of measured and predicted phases of these elements, in the same method. Most of those were relaxed by a learned potential and then loosely by DFT, which in a few left the potential's cell as it was.", "Without spin–orbit coupling, which lowers free atoms of Tl, Pb, Bi and Po, the cohesive energy is too high.", "The states at the Fermi level are averaged over about 0.1 eV.", "A label such as La1 counts that element's sites, in the structure's order.", "The formation energy is relative to double hcp La, diamond Si and rhombohedral Bi.", "Our list of phases has no other structure of this formula, so none was compared.", "r²SCAN+rVV10 can give a metal moments that are too large, or that the real one lacks, and can choose the wrong order."], "values": {"formation_energy_eV_per_atom": -0.972, "energy_above_hull_meV_per_atom": 16, "cohesive_energy_eV_per_atom": 4.96, "band_gap_eV": 0.0, "states_at_fermi_level_per_eV_per_atom": 0.69, "unenhanced_sommerfeld_coefficient_mJ_per_K2_per_mol_of_atoms": 1.62, "density_g_per_cm3": 6.97, "volume_Å3_per_atom": 30.93, "magnetic_order": "ferromagnetic", "kind_of_order_is_decided_in_this_method": true, "net_moment_μB_per_formula_unit": 2.25, "formation_energy_with_spin_orbit_eV_per_atom": -0.966, "band_gap_with_spin_orbit_eV": 0.0, "states_at_fermi_level_with_spin_orbit_per_eV_per_atom": 0.68, "dimensions_of_bonding": 3, "is_polar": false, "nearest_neighbours_Å": {"Si–Si": 2.54, "La–Si": 3.19, "La–Bi": 3.33}, "neighbours": {"La1": "4 Si (2 at 3.37 and 2 at 3.38 Å), 2 Bi at 3.39 Å and 8 La (4 at 3.69 and 4 at 3.70 Å)", "La2": "3 Si (1 at 3.19, 1 at 3.20 and 1 at 3.27 Å), 3 Bi (2 at 3.33 and 1 at 3.34 Å) and 5 La at 3.69 to 4.15 Å", "Si": "1 Si at 2.54 Å and 8 La at 3.19 to 3.38 Å", "Bi": "7 La (4 at 3.33, 2 at 3.34 and 1 at 3.39 Å)"}, "lowest_mixture_of_other_formulas": [{"formula": "La4Si3", "space_group": "I-43d", "share_of_atoms": 0.467, "formation_energy_eV_per_atom": -0.764, "structure_is_by_analogy": true}, {"formula": "LaBi", "space_group": "Fm-3m", "share_of_atoms": 0.356, "formation_energy_eV_per_atom": -1.305, "structure_is_from": "the Materials Project"}, {"formula": "La5SiBi2", "space_group": "Pnma", "share_of_atoms": 0.178, "formation_energy_eV_per_atom": -0.944, "structure_is_by_analogy": true}], "energy_above_that_mixture_meV_per_atom": 16}, "structure": {"cell": {"a": 16.149, "b": 8.296, "c": 8.312}, "sites": [["La", "4a", 0, 0, 0], ["La", "16g", 0.1284, 0.177, 0.3236], ["Si", "8f", 0, 0.1084, 0.608], ["Bi", "8d", 0.2098, 0, 0]], "relaxed_in": "r²SCAN+rVV10", "before_relaxation": {"source": "a calculated one from the Alexandria database", "space_group": "Cmce", "cell": {"a": 16.155, "b": 8.323, "c": 8.367}, "sites": [["La", "4a", 0, 0, 0], ["La", "16g", 0.1268, 0.1761, 0.3244], ["Si", "8f", 0, 0.1134, 0.6136], ["Bi", "8d", 0.2097, 0, 0]]}}, "notes_on_the_results": {"on_the_method": {"known_error": "On compounds with a large volume per atom in our tests, it missed measured formation enthalpies by 0.06 eV per atom and volumes by 1.7% on average. Its competing phases and elements may have used any of our builds. Put on one zero, their energies agreed within 0.13 meV per atom in nine of ten, but about one magnetic run in fifty ended in another state."}}, "run_times": {"relaxation_and_ground_state": ["The learned potential PET-MAD, first guess at the structure, which DFT may not use (18 atoms): 11 s on 4 vCPUs (AMD EPYC).", "r²SCAN+rVV10 single point, 17 runs: from 12 s (18 atoms, 90 k-points, light settings) to 5.8 min (36 atoms, 108 k-points, spin-polarised) on 16 vCPUs (AMD EPYC), summing to 29 min.", "r²SCAN+rVV10 relaxation, 3 runs (spin-polarised): from 79 s (18 atoms, 90 k-points, 9 steps) to 6.3 min (36 atoms, 36 k-points, 5 steps) on 16 vCPUs (AMD EPYC), summing to 9.8 min.", "r²SCAN+rVV10 single point (18 atoms, 90 k-points, spin-polarised, light settings): 3.5 min on 16 vCPUs (AMD EPYC).", "r²SCAN+rVV10 single point with band energies, 2 runs (18 atoms, 200 k-points, spin-polarised): 67 s (bands at 17 k-points) and 1.8 min (bands at 83 k-points) on 16 vCPUs (AMD EPYC).", "r²SCAN+rVV10 single point with density of states (18 atoms, 36 k-points, 288-point k-mesh for the density of states, spin-polarised): 52 s on 16 vCPUs (AMD EPYC).", "r²SCAN+rVV10+SOC single point with density of states (18 atoms, 36 k-points, 288-point k-mesh for the density of states): 2.9 min on 16 vCPUs (AMD EPYC).", "Together these used 13 vCPU-hours."]}}